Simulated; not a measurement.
{"formula": "ZnBeTe2", "space_group": "Pna2_1", "property": "electric field gradients and quadrupole couplings", "method": {"name": "r²SCAN+rVV10", "program": "dft", "known_error": "In our tests on 74 crystals, 83 quadrupole couplings of various elements lay typically 10% from the measured ones, and within 25% four times in five, though small ones can be far off."}, "notes": ["The gradients are for atoms at rest. Vzz is the tensor's principal value of largest size. A coupling is the size of eQVzz/h, for the isotope's tabulated quadrupole moment Q (Stone, IAEA, INDC(NDS)-0833, 2021). A site's number counts its element's sites in the structure's order.", "Spin–orbit coupling is left out, which can move the gradients at and beside Te. In our tests it moved some heavy elements' by next to nothing, and Bi's in Bi₂Se₃ by over half.", "The remaining notes are on the crystal's structure and ground state.", "The gap in r²SCAN+rVV10 is typically 20 to 30% too narrow, by our tests.", "With spin–orbit coupling a gap in r²SCAN+rVV10 is usually too narrow, so it needn't be nearer the real one than the gap without."], "caution": "Some of these results are doubtful; see the notes after them.", "values": {"sites": {"Zn": {"Vzz_1e21_V_per_m2": 0.27, "asymmetry": 0.75, "Vzz_axis": "at 44° to its shortest bond (to Te)", "isotope": "67Zn", "quadrupole_coupling_size_MHz": 0.806, "highest_NQR_line_MHz": 0.222}, "Be": {"Vzz_1e21_V_per_m2": 0.02, "asymmetry": 0.23, "isotope": "9Be", "quadrupole_coupling_size_MHz": 0.025, "highest_NQR_line_MHz": 0.013}, "Te1": {"Vzz_1e21_V_per_m2": -2.1, "asymmetry": 0.5}, "Te2": {"Vzz_1e21_V_per_m2": -2.87, "asymmetry": 0.89}}}, "structure": {"cell": {"a": 7.128, "b": 8.268, "c": 6.81}, "sites": [["Zn", "4a", 0.0863, 0.1241, 0], ["Be", "4a", 0.0787, 0.6257, 0.0017], ["Te", "4a", 0.071, 0.6132, 0.6414], ["Te", "4a", 0.0955, 0.1368, 0.6142]], "relaxed_in": "r²SCAN+rVV10", "starting_structure": "a calculated one from the Alexandria database"}, "ground_state": {"method": "r²SCAN+rVV10", "program": "dft", "energy_above_hull_meV_per_atom": 10, "magnetic_order": "none"}, "notes_on_the_results": {"notes": ["Where the asymmetry is near 1, Vzz's sign and axis say little."]}, "run_times": {"this_property": ["r²SCAN+rVV10 single point with electric field gradients (16 atoms, 96 k-points): 51 s on 4 vCPUs (AMD EPYC)."]}}